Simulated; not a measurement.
{"formula": "C10H12FNO3", "space_group": "P2_1", "property": "Bader charges", "method": {"name": "r²SCAN+rVV10, with Bader's analysis of the density", "program": "our DFT code", "known_error": "In our tests on over 100 crystals, our DFT code's and VASP's mean charges of an element differed by 0.01 e in the median, and by about 0.3 e at most, in perchlorates, where our DFT code's match a calculation with all the electrons."}, "notes": ["Sites are numbered by element in the order of the structure's list, and are given only where an element's atoms differ by 0.05 e or more.", "A Bader charge is not an oxidation state: in a salt it's usually smaller, and in an alloy it also counts how the atoms share the space.", "Our own script averages the atoms' charges, and gives any maximum of the density on a bond between two like atoms of a non-metal or metalloid to those atoms.", "The remaining notes are on the crystal's structure and ground state.", "In a crystal of molecules, the gap in r²SCAN+rVV10 was typically 35 to 45% narrower than by G₀W₀ in our tests."], "values": {"mean_charges_e": {"C": 0.29, "H": 0.22, "O": -1.25, "N": -1.16, "F": -0.69}, "charges_of_unlike_sites_e": {"C1": 0.56, "C2": -0.03, "C3": -0.02, "C4": -0.03, "C5": 0.01, "C6": -0.01, "C7": -0.01, "C8": 0.28, "C9": 0.45, "C10": 1.74, "H1": 0.01, "H2": 0.05, "H3": 0.51, "H4": 0.06, "H5": 0.03, "H6": 0.53, "H7": 0.63, "H8": 0.47, "H9": 0.11, "H10": 0.06, "H11": 0.09, "H12": 0.11, "O1": -1.2, "O2": -1.28, "O3": -1.28}, "mean_basin_volumes_Å3": {"C": 9.2, "H": 5.2, "O": 16.1, "N": 12.0, "F": 17.2}}, "structure": {"cell": {"a": 5.863, "b": 5.263, "c": 15.525, "beta": 91.91}, "sites": [["C", "2a", 0.0157, 0, 0.2832], ["C", "2a", 0.0595, 0.5064, 0.8781], ["C", "2a", 0.1, 0.3979, 0.7982], ["C", "2a", 0.1683, 0.4118, 0.9523], ["C", "2a", 0.2343, 0.8519, 0.3047], ["C", "2a", 0.2479, 0.1912, 0.7929], ["C", "2a", 0.3185, 0.2077, 0.948], ["C", "2a", 0.3444, 0.9113, 0.3931], ["C", "2a", 0.3544, 0.1029, 0.8678], ["C", "2a", 0.3778, 0.1953, 0.4091], ["H", "2a", 0.0604, 0.2005, 0.2726], ["H", "2a", 0.0544, 0.1683, 0.1181], ["H", "2a", 0.0375, 0.8498, 0.4515], ["H", "2a", 0.1387, 0.5001, 1.014], ["H", "2a", 0.2, 0.6473, 0.3017], ["H", "2a", 0.2249, 0.6027, 0.4634], ["H", "2a", 0.2546, 0.6041, 0.6514], ["H", "2a", 0.2591, 0.8714, 0.5216], ["H", "2a", 0.2856, 0.1045, 0.7316], ["H", "2a", 0.3582, 0.8925, 0.2556], ["H", "2a", 0.4074, 0.1335, 1.0048], ["H", "2a", 0.5106, 0.8183, 0.3975], ["O", "2a", 0.1282, 0.48, 0.6454], ["O", "2a", 0.2528, 0.2969, 0.4637], ["O", "2a", 0.4692, 0.8059, 0.6317], ["N", "2a", 0.2059, 0.8024, 0.4626], ["F", "2a", 0.4964, 0.4078, 0.1381]], "relaxed_in": "r²SCAN+rVV10", "starting_structure": "a measured one from the Crystallography Open Database"}, "ground_state": {"method": "r²SCAN+rVV10", "program": "our DFT code", "energy_above_hull_meV_per_atom": 193, "magnetic_order": "none"}, "notes_on_the_results": {"notes": ["The basins leave out 3% of the cell, where the density is under 0.001 electrons per bohr³."]}, "run_times": {"this_property": ["Our DFT code, r²SCAN+rVV10 single point with Bader charges (54 atoms, 80 k-points): 31 s on 16 vCPUs (AMD EPYC)."]}}